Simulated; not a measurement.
{"molecule": "ScF3", "what": "How scandium trifluoride ionises, takes up an electron and breaks into ions, in the gas", "formula": "F3Sc", "about": "Each species is calculated as one molecule in vacuum, in its lowest form found. Molecules are chosen to fill series, and some have never been made.", "series": ["The ions of MF3, in the gas", "The ions of ScX3, in the gas", "The ions of ScFₙ, in the gas", "The ions of ScF₃₋ₙClₙ, in the gas", "Ions by the loss of F from MF3, in the gas", "Ions by the loss of X from ScX3, in the gas", "Ions by the loss of F from ScFₙ, in the gas"], "method": {"program": "PySCF 2.15.1, with density fitting. Our own code converges most of its orbitals, by direct minimisation, moves the atoms, and does some of its sums in a faster order.", "structures": "Relaxed in ωB97X-D3(BJ) and def2-TZVP (def2-SVP on C and H past 12 atoms), with core potentials beyond Kr, and with diffuse s and p functions for an anion. Differences of its forces gave the harmonic vibrations. Hirshfeld's charges and spins rest on spherical, spin-restricted Hartree–Fock atoms in their ground configurations, with fractional fillings.", "search": "A neutral's shapes, conformers and spins were searched with the learned potential OrbMol-v2, and then with DFT. Each ion was relaxed in its likely spins, first in def2-SVP, from the neutral's structure, from forms that the potential proposed and, with up to 8 atoms, from stretched and bent ones. It's the lowest form that any start reached, even if its bonds changed. Other isomers weren't searched for, and may lie lower.", "energies": "Differences of single points on those structures, with all electrons and scalar relativity (X2C), in x2c-TZVPPall with diffuse s, p and d functions (on H, x2c-TZVPall with a diffuse s). Each electronic state is the lowest found in ωB97X-D3(BJ), and the other methods start from it. Open shells are unrestricted, and so is a singlet where that was found to lower it. The main method is ωB97M-V, whose VV10 term is added after convergence, and B2GP-PLYP is a double hybrid. Each species has the spin that is lowest in ωB97M-V, unless all three other functionals put another lower. PBE0, and r²SCAN more so, tend to spread a hole or an extra electron too widely, which makes such ions too stable. An anion counts only if it holds its electron, in ωB97M-V and at its own structure, since the energy of one that doesn't depends on the basis.", "CCSD(T)": "On BHandHLYP's determinant of the same state, in x2c-QZVPPall with diffuse s to f functions (on H, x2c-TZVPPall with diffuse s and p). The empty orbitals are cut to the natural ones with fillings over about 10⁻⁴, and MP2 adds the rest. The valence is correlated, with the outer core of groups 1 to 12 and the filled d shell of groups 13 and 14. It isn't extrapolated to a complete basis.", "shared_terms": "Every method's value includes the same spin–orbit shift, from two-component X2C with Boettger's screening, in a split-valence basis, with 30% exact and 70% non-collinear Slater exchange, whose spin part is scaled where a transition metal's spin would otherwise change. In tests that scaling itself lowered a state by up to 0.14 eV (2% of an ionisation energy), and which states had it isn't recorded. The shift can also miss much of a degenerate level's lowering, which matters most in small radicals of heavy metals. Adiabatic values and thresholds are for 0 K, with the same unscaled zero-point energies. Vertical ones have none. An affinity is positive where the anion lies below the neutral.", "neutrals_whose_search_was_refined_in_PBE0-D3(BJ)_in_dft": ["ScF3", "ScF2"]}, "checks_against_measurements": ["On 24 measured vertical ionisation energies of transition metals' compounds (d⁰ and d¹⁰ halides and oxides, metallocenes and two carbonyls), ωB97M-V is off by a mean of 0.22 eV (2.3%), which passes the limit of 5% that was set beforehand, as do its trends. It had no case like this one, so this counts as unchecked.", "On 23 measured adiabatic ionisation energies of transition metals' compounds (small oxides, carbonyls, Cp compounds and three monofluorides), ωB97M-V is off by a mean of 0.22 eV (2.9%), which passes the limit of 5% that was set beforehand, as do its trends. Its mean signed error is -1.8%, and its largest is 0.68 eV. Its differences between related molecules are 16% off, and 37 of the 38 that are clearly not zero have the right sign. The other methods' mean errors are PBE0-D3(BJ) 2.4% on 23, r²SCAN-D4 2.7% on 23, B2GP-PLYP-D3(BJ) 7.1% on 23, CCSD(T) 1.7% on 14.", "On 36 measured adiabatic electron affinities of transition metals' compounds (mostly oxides and carbonyls, with only two halides), ωB97M-V is off by a mean of 0.20 eV (9.8%), which passes the limit of 12% that was set beforehand, as do its trends. It had no case like this one, so this counts as unchecked.", "On 14 measured vertical detachment energies (two thirds of them of metal halides' closed-shell anions), ωB97M-V is off by a mean of 0.13 eV (2.7%), but that is too few to judge. It gave no value for 1 more. Its mean signed error is -2.0%, and its largest is 0.22 eV. Its differences between related molecules are 17% off, and 5 of the 5 that are clearly not zero have the right sign. The other methods' mean errors are PBE0-D3(BJ) 11.1% on 14, r²SCAN-D4 15.0% on 14, B2GP-PLYP-D3(BJ) 5.4% on 14, CCSD(T) 1.2% on 14.", "On 16 measured thresholds of dissociative ionisation (of halomethanes, three hydrides and three carbonyls), ωB97M-V is off by a mean of 0.25 eV (2.1%), which passes the limit of 3% that was set beforehand, as do its trends. It had no case like this one, so this counts as unchecked.", "Vertical affinities and the other thresholds have no check of their own."], "check_of_the_search": "120 of these molecules, of up to 25 atoms, were drawn at random and calculated again from other starts, with twice the search. Of 63 main-group ones, 59 kept their ionisation energies and adiabatic affinity within 0.05 eV (about 0.5% of an ionisation energy), and in 1 a value changed by over 0.2 eV or only one search found the ion. Of 57 with a transition metal, 54 kept their ionisation energies and adiabatic affinity within 0.05 eV (about 0.5% of an ionisation energy), and in none a value changed by over 0.2 eV or only one search found the ion.", "check_in_a_second_code": "Psi4 1.11 repeated ωB97M-V's single points for 56 small molecules drawn at random, from its own first guess and with no search for the electronic state. Of 99 adiabatic ionisation energies and affinities, 88 agree within 0.02 eV (about 0.2% of an ionisation energy, or 1% of an affinity), and 9 differ by over 0.1 eV. In 8 of those Psi4's total energies are the higher, as they would be if it stopped in a higher state. The median difference is 0.3 meV. ", "ionisation": {"vertical_ionisation_energy": {"eV": {"ωB97M-V": 14.17, "PBE0-D3(BJ)": 13.61, "r²SCAN-D4": 13.09, "B2GP-PLYP-D3(BJ)": 14.16, "CCSD(T)": 14.51}, "agreement": "They agree on its sign, and span 1.42 eV (10% of ωB97M-V's).", "of_which_eV": {"spin–orbit": 0.0}}, "adiabatic_ionisation_energy": {"eV": {"ωB97M-V": 12.98, "PBE0-D3(BJ)": 12.82, "r²SCAN-D4": 12.58, "B2GP-PLYP-D3(BJ)": 13.22, "CCSD(T)": 13.32}, "agreement": "They agree on its sign, and span 0.74 eV (6% of ωB97M-V's).", "of_which_eV": {"zero-point": -0.01, "spin–orbit": 0.0}}, "the_ion's_relaxation_from_the_neutral's_structure_in_ωB97M-V_eV": -1.18, "the_orbital_that_is_emptied_in_ωB97M-V": {"percent_on": {"F 2p": 100}, "rms_radius_Å": 2.0, "without_that_electron_it_is_a": "doublet"}}, "attachment": {"vertical_electron_affinity": {"eV": {"ωB97M-V": 0.72, "PBE0-D3(BJ)": 0.88, "r²SCAN-D4": 0.88, "B2GP-PLYP-D3(BJ)": 0.79, "CCSD(T)": 0.74}, "agreement": "They agree on its sign, and span 0.16 eV (22% of ωB97M-V's).", "of_which_eV": {"spin–orbit": 0.0}}, "adiabatic_electron_affinity": {"eV": {"ωB97M-V": 0.93, "PBE0-D3(BJ)": 1.05, "r²SCAN-D4": 1.06, "B2GP-PLYP-D3(BJ)": 1.01, "CCSD(T)": 0.99}, "agreement": "They agree on its sign, and span 0.13 eV (14% of ωB97M-V's).", "of_which_eV": {"zero-point": 0.02, "spin–orbit": 0.0}}, "anion's_vertical_detachment_energy": {"eV": {"ωB97M-V": 1.2, "PBE0-D3(BJ)": 1.34, "r²SCAN-D4": 1.29, "B2GP-PLYP-D3(BJ)": 1.28, "CCSD(T)": 1.29}, "agreement": "They agree on its sign, and span 0.14 eV (12% of ωB97M-V's).", "of_which_eV": {"spin–orbit": 0.0}}, "the_ion's_relaxation_from_the_neutral's_structure_in_ωB97M-V_eV": -0.2, "the_extra_electron's_orbital_in_the_relaxed_anion_in_ωB97M-V": {"percent_on": {"Sc 4s": 44, "Sc 3d": 30, "beyond the free atoms' filled and partly filled shells": 25}, "rms_radius_Å": 2.2, "without_that_electron_it_is_a": "singlet"}}, "breaking": {"a_threshold_is": "The least energy that an electron has to bring, for two parts at rest in their lowest forms. An ion can appear later than that, since no barrier or rate of breaking is calculated, and attachment happens only at the molecule's resonances, which aren't calculated either. A negative threshold means that the step gives out energy. To break a bond into neutrals or an ion pair, an electron usually has to excite the molecule first, which can take several eV more than the energy given. Only the breaks that are listed were calculated, and another, such as one within a ligand or the loss of H2 or HX, may need less.", "breaks": [{"parts": [{"species": "ScF2", "name": "scandium difluoride", "spins": {"ScF2": "doublet", "ScF2⁺": "singlet", "ScF2⁻": "singlet"}, "in_ωB97M-V_eV": {"adiabatic ionisation energy": 6.98, "adiabatic electron affinity": 1.13}}, {"species": "F", "name": "fluorine atom", "spins": {"F": "doublet", "F⁺": "triplet", "F⁻": "singlet"}, "in_ωB97M-V_eV": {"adiabatic ionisation energy": 17.43, "adiabatic electron affinity": 3.34}}], "thresholds": [{"bond dissociation energy at 0 K": "ScF3 → ScF2 + F", "eV": {"ωB97M-V": 6.78, "PBE0-D3(BJ)": 6.64, "r²SCAN-D4": 6.78, "B2GP-PLYP-D3(BJ)": 6.79, "CCSD(T)": 6.92}, "agreement": "They agree on its sign, and span 0.28 eV (4% of ωB97M-V's).", "of_which_eV": {"zero-point": -0.06, "spin–orbit": 0.0}}, {"dissociative ionisation": "e⁻ + ScF3 → ScF2⁺ + F + 2 e⁻", "eV": {"ωB97M-V": 13.75, "PBE0-D3(BJ)": 13.66, "r²SCAN-D4": 13.69, "B2GP-PLYP-D3(BJ)": 13.84, "CCSD(T)": 13.95}, "agreement": "They agree on its sign, and span 0.29 eV (2% of ωB97M-V's).", "of_which_eV": {"zero-point": -0.04, "spin–orbit": 0.0}, "dissociation_energy_of_ScF3⁺_into_these_in_ωB97M-V_eV": 0.77}, {"dissociative ionisation": "e⁻ + ScF3 → ScF2 + F⁺ + 2 e⁻", "eV": {"ωB97M-V": 24.21, "PBE0-D3(BJ)": 24.07, "r²SCAN-D4": 24.3, "B2GP-PLYP-D3(BJ)": 24.16, "CCSD(T)": 24.25}, "agreement": "They agree on its sign, and span 0.23 eV (1% of ωB97M-V's).", "of_which_eV": {"zero-point": -0.06, "spin–orbit": 0.0}, "dissociation_energy_of_ScF3⁺_into_these_in_ωB97M-V_eV": 11.22}, {"dissociative attachment": "e⁻ + ScF3 → ScF2⁻ + F", "eV": {"ωB97M-V": 5.65, "PBE0-D3(BJ)": 5.61, "r²SCAN-D4": 5.88, "B2GP-PLYP-D3(BJ)": 5.66, "CCSD(T)": 5.58}, "agreement": "They agree on its sign, and span 0.30 eV (5% of ωB97M-V's).", "of_which_eV": {"zero-point": -0.07, "spin–orbit": 0.0}, "dissociation_energy_of_ScF3⁻_into_these_in_ωB97M-V_eV": 6.58}, {"dissociative attachment": "e⁻ + ScF3 → ScF2 + F⁻", "eV": {"ωB97M-V": 3.44, "PBE0-D3(BJ)": 3.42, "r²SCAN-D4": 3.49, "B2GP-PLYP-D3(BJ)": 3.44, "CCSD(T)": 3.58}, "agreement": "They agree on its sign, and span 0.16 eV (5% of ωB97M-V's).", "of_which_eV": {"zero-point": -0.06, "spin–orbit": 0.0}, "dissociation_energy_of_ScF3⁻_into_these_in_ωB97M-V_eV": 4.37}, {"ion pair": "e⁻ + ScF3 → ScF2⁺ + F⁻ + e⁻", "eV": {"ωB97M-V": 10.42, "PBE0-D3(BJ)": 10.44, "r²SCAN-D4": 10.41, "B2GP-PLYP-D3(BJ)": 10.49, "CCSD(T)": 10.61}, "agreement": "They agree on its sign, and span 0.20 eV (2% of ωB97M-V's).", "of_which_eV": {"zero-point": -0.04, "spin–orbit": 0.0}}]}], "notes": ["In ωB97M-V the lowest dissociative ionisation here is e⁻ + ScF3 → ScF2⁺ + F + 2 e⁻, at 13.75 eV. It's the lowest in the other methods too.", "In ωB97M-V the lowest dissociative attachment here is e⁻ + ScF3 → ScF2 + F⁻, at 3.44 eV. It's the lowest in the other methods too."]}, "structures": [{"species": "ScF3", "spin": "singlet", "in_ωB97X-D3(BJ)": {"parts": [{"part": "Sc", "count": 1, "Hirshfeld_charge_e": 0.99}, {"part": "F", "count": 3, "distances_Å": {"Sc–F": 1.846}, "Hirshfeld_charge_e": -0.33}], "angles_degrees": {"F–Sc–F": [120]}, "zero_point_energy_eV": 0.154, "harmonic_wavenumbers_cm⁻¹": "95 162 165 626 721 722", "atoms_Å": "Sc 0.000 0.000 0.000; F 0.889 -1.080 -1.204; F 0.021 1.833 -0.214; F -0.911 -0.753 1.417"}}, {"species": "ScF3⁺", "spin": "doublet", "⟨S²⟩_in_ωB97M-V": 0.76, "starts_relaxed": {"by the learned potential": 18, "by DFT": 7}, "in_ωB97X-D3(BJ)": {"parts": [{"part": "Sc", "count": 1, "Hirshfeld_charge_e": 1.3, "Hirshfeld_spin": -0.02}, {"part": "F", "count": 1, "distances_Å": {"Sc–F": 1.757}, "Hirshfeld_charge_e": -0.21, "Hirshfeld_spin": 0.0}, {"part": "F", "count": 2, "distances_Å": {"Sc–F": 1.937}, "Hirshfeld_charge_e": -0.04, "Hirshfeld_spin": 0.51}], "angles_degrees": {"F–Sc–F": [61, 119]}, "zero_point_energy_eV": 0.148, "harmonic_wavenumbers_cm⁻¹": "112 130 322 372 635 818", "atoms_Å": "Sc 0.000 0.000 0.000; F 0.114 -0.976 -1.456; F -0.979 1.670 -0.079; F -1.710 0.131 0.902"}}, {"species": "ScF3⁻", "spin": "doublet", "⟨S²⟩_in_ωB97M-V": 0.75, "starts_relaxed": {"by the learned potential": 18, "by DFT": 7}, "in_ωB97X-D3(BJ)": {"parts": [{"part": "Sc", "count": 1, "Hirshfeld_charge_e": 0.19, "Hirshfeld_spin": 0.97}, {"part": "F", "count": 3, "distances_Å": {"Sc–F": 1.905}, "Hirshfeld_charge_e": -0.4, "Hirshfeld_spin": 0.01}], "angles_degrees": {"F–Sc–F": [113, 114]}, "zero_point_energy_eV": 0.136, "harmonic_wavenumbers_cm⁻¹": "145 152 158 536 600 601", "atoms_Å": "Sc 0.000 0.000 0.000; F 1.349 -1.005 -0.895; F 0.400 1.860 0.100; F -0.521 -0.757 1.670"}}], "run_times": ["ωB97X-D3(BJ) relaxations of a neutral species, with its vibrations, and its single points in four functionals and with spin–orbit coupling, and its ions at that structure, its Hartree–Fock orbitals and its dipole in small fields, in PySCF, 3 runs (1 to 4 atoms): 14 to 137 s each on 4 vCPUs (AMD EPYC).", "CCSD(T) in a quadruple-zeta basis, in PySCF, 9 runs (3 to 4 atoms): 31 to 355 s each on 8 vCPUs (AMD EPYC).", "search over the ions' shapes, conformers and spins, with the learned potential OrbMol-v2, 2 runs (3 to 4 atoms): 12 to 17 s each on 4 vCPUs (AMD EPYC).", "ωB97X-D3(BJ) relaxations of a cation, with its vibrations, and its single points in four functionals and with spin–orbit coupling, in PySCF, 3 runs (1 to 4 atoms): 10 to 399 s each on 4 vCPUs (AMD EPYC).", "ωB97X-D3(BJ) relaxations of an anion, with its vibrations, and its single points in four functionals and with spin–orbit coupling, in PySCF, 3 runs (1 to 4 atoms): 13 to 264 s each on 4 vCPUs (AMD EPYC).", "CCSD(T) in a quadruple-zeta basis, in PySCF, 3 runs (1 atoms): 7 to 8 s each on 4 vCPUs (AMD EPYC)."]}